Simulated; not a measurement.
{"formula": "CaCoGa5", "space_group": "P4/mmm", "property": "Bader charges", "method": {"name": "r²SCAN, with Bader's analysis of the density", "program": "our DFT code", "known_error": "In our tests on over 100 crystals, our DFT code's and VASP's mean charges of an element differed by 0.01 e in the median, and by about 0.3 e at most, in perchlorates, where our DFT code's match a calculation with all the electrons."}, "notes": ["Sites are numbered by element in the order of the structure's list, and are given only where an element's atoms differ by 0.05 e or more.", "A Bader charge is not an oxidation state: in a salt it's usually smaller, and in an alloy it also counts how the atoms share the space.", "Our own script averages the atoms' charges, and gives any maximum of the density on a bond between two like atoms of a non-metal or metalloid to those atoms.", "Electrons between the atoms, as in an electride, count as an atom's unless the density has a maximum there.", "The remaining notes are on the crystal's structure and ground state.", "r²SCAN puts the magnetic metals Cr, Fe and Co too low in energy beside many of their compounds, so one that has been made can seem unstable, most of all where that element is among its competing phases."], "values": {"mean_charges_e": {"Ca": 1.23, "Co": -0.57, "Ga": -0.13}, "charges_of_unlike_sites_e": {"Ga1": -0.5, "Ga2": -0.04}, "mean_basin_volumes_Å3": {"Ca": 12.3, "Co": 14.3, "Ga": 18.6}}, "structure": {"cell": {"a": 4.2, "c": 6.779}, "sites": [["Ca", "1a", 0, 0, 0], ["Co", "1b", 0, 0, 0.5], ["Ga", "1c", 0.5, 0.5, 0], ["Ga", "4i", 0, 0.5, 0.3113]], "relaxed_in": "r²SCAN", "starting_structure": "a calculated one from the Alexandria database"}, "ground_state": {"method": "r²SCAN", "program": "our DFT code", "energy_above_hull_meV_per_atom": 71, "magnetic_order": "none"}, "run_times": {"this_property": ["Our DFT code, r²SCAN single point with Bader charges (7 atoms, 720 k-points): 30 s on 4 vCPUs (AMD EPYC)."]}}